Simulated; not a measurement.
{"formula": "TlSrMnBr6", "space_group": "P-3", "property": "Bader charges", "method": {"name": "r²SCAN+U+rVV10 (U = 1.7 eV on Mn), with Bader's analysis of the density", "program": "our DFT code", "known_error": "In our tests on over 100 crystals, our DFT code's and VASP's mean charges of an element differed by 0.01 e in the median, and by about 0.3 e at most, in perchlorates, where our DFT code's match a calculation with all the electrons."}, "notes": ["Sites are numbered by element in the order of the structure's list, and are given only where an element's atoms differ by 0.05 e or more.", "A Bader charge is not an oxidation state: in a salt it's usually smaller, and in an alloy it also counts how the atoms share the space.", "Our own script averages the atoms' charges, and gives any maximum of the density on a bond between two like atoms of a non-metal or metalloid to those atoms.", "The values leave out spin–orbit coupling.", "The remaining notes are on the crystal's structure and ground state.", "In our tests on five chlorides and bromides, the gap in r²SCAN with a U was up to 1.5 eV too narrow.", "r²SCAN+U+rVV10 can choose the wrong magnetic order, or give one to a crystal that really has none."], "structure": {"cell": {"a": 7.315, "c": 12.731}, "sites": [["Tl", "1a", 0, 0, 0], ["Tl", "1b", 0, 0, 0.5], ["Sr", "2d", "1/3", "2/3", 0.2172], ["Mn", "2d", "1/3", "2/3", 0.7348], ["Br", "6g", 0.01, 0.383, 0.6384], ["Br", "6g", 0.0599, 0.7091, 0.8831]], "relaxed_in": "r²SCAN+U+rVV10 (U = 1.7 eV on Mn)", "starting_structure": "a calculated one from the Alexandria database"}, "values": {"mean_charges_e": {"Tl": 0.93, "Sr": 1.59, "Mn": 1.35, "Br": -0.65}, "charges_of_unlike_sites_e": {"Tl1": 1.13, "Tl2": 0.74, "Br1": -0.69, "Br2": -0.6}, "mean_basin_volumes_Å3": {"Tl": 27.0, "Sr": 20.0, "Mn": 12.6, "Br": 38.8}}, "ground_state": {"method": "r²SCAN+U+rVV10", "program": "our DFT code", "energy_above_hull_meV_per_atom": 85, "magnetic_order": "antiferromagnetic"}, "notes_on_the_results": {"notes": ["The remaining notes are on the crystal's structure and ground state.", "The crystal's relaxation began in space group P-31c with 18 atoms in the primitive cell, and didn't keep that symmetry.", "Against the structure on which the magnetic orders were first compared, the lowest one's relaxation shifts atoms by up to 0.42 Å."]}, "run_times": {"this_property": ["Our DFT code, r²SCAN+U+rVV10 single point with Bader charges (36 atoms, 50 k-points, spin-polarised): 3.0 min on 16 vCPUs (Intel Xeon)."]}}